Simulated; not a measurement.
{"material": "amorphous SiO₂/largely crystalline HfO₂ with an oxide layer of 50% Li and 50% Sn, at 3.6×10¹⁴ cations/cm²", "family": "thinner and thicker dipole layers between amorphous silica and largely crystalline hafnia", "design": {"dopant": "Sn", "codopant": "Li", "share": 50, "cations": 4}, "added_cations_1e14_per_cm2": {"Li": 1.81, "Sn": 1.81}, "method": "Learned potentials made this structure. NEP89 quenched the two films, and PET-MAD relaxed them, and then, with every mass set to 25 u, melted the middle of the stack at 5000 K, held it at 3200 K for 4.5 ps, cooled it to 1400 K in 9 ps and then to 100 K, and relaxed it. r²SCAN at 500 eV (PAW, Γ point, dipole correction) then relaxed it for up to 12 steps, towards 0.12 eV/Å. Atoms tagged 0 stayed where the potentials put them, and those tagged 2 moved as one body. The undoped stacks' and crystalline oxides' values were calculated beforehand in the DFT code, with the same PAW files. A threshold shift is the vacuum step of a blank, which is the same stack with a layer of HfO₂, less this stack's. The blank's layer has as many cations as this one. What HSE06 adds to the blank is taken from a blank with eight. No cell was tested for whether bonds still join the silica to the hafnia.", "check_against_measurements": "At this dose the method failed its check. With La, Al and Y, mean shifts from the blank were 0.165 V off, where predicting no shift gives 0.166, though the three came out in the measured order. From the stack with no layer, which wasn't the check's zero, they were 0.05 V off. The measured values were interpolated or scaled from other doses, and the other elements and quantities are unchecked at this one. No measured shift was compared for Li. No measured shift was compared for Sn.", "limits": "There is no silicon channel, gate metal or fixed charge, and the layer was put at the interface by hand. The potentials have no explicit long-range electrostatics. PET-MAD's energies favour large dipoles more than r²SCAN's do, so it probably exaggerates differences between layers. The slab's free faces can set its gap. The melt's height is fixed by an assumed volume for each oxide, which the added thickness mostly repeats.", "note": "This is one small glass. Its step scatters from glass to glass by 0.6 to 1.2 V, depending on the layer, so only the mean of many is a prediction. A state's shares are as the DFT code divides it among the atoms, and another division would give other shares.", "zero_of_the_shifts": "The blank only adds HfO₂ to HfO₂, which should shift nothing, yet its vacuum step lies 0.21 ± 0.05 V from that of the stack with no layer, for an unknown cause. So the zero of these shifts is unsure by about that much, and those from the blank were mostly more negative than the measured ones.", "threshold_shift_of_all_cells_V": {"mean": -0.306, "standard_error": 0.077, "cells": 124, "mean_from_the_stack_with_no_layer": -0.094}, "r2SCAN": {"vacuum_step_hafnia_less_silica_eV": 0.149, "slab_gap_eV": 1.062, "highest_filled_state_shares": {"Si": 0.0, "O": 0.94, "Hf": 0.05, "Sn": 0.0, "Li": 0.0}, "lowest_empty_state_shares": {"Si": 0.05, "O": 0.53, "Hf": 0.0, "Sn": 0.41, "Li": 0.0}, "threshold_shift_V": -1.506, "largest_force_left_eV_per_angstrom": 0.147, "dopants": {"Li": {"effective_coordination_number": 2.84, "oxygen_bond_angstrom": 1.966, "share_of_its_oxygens_on_Si": 0.2, "share_of_its_oxygens_on_Hf": 1.0}, "Sn": {"effective_coordination_number": 4.2, "oxygen_bond_angstrom": 1.981, "share_of_its_oxygens_on_Si": 0.89, "share_of_its_oxygens_on_Hf": 0.11}}, "Si_O_Si_bridges": 41, "oxygens_on_one_Si": 14, "O_O_bonds": 0}, "structure_from_the_learned_potentials": {"cell_angstrom": [10.5, 10.5, 28.0], "elements": "Si Si O O O O Si Si O Si Si Si O O Si O O O O O Si Si Si O Si Si O O Si Si O Si O O O O O Si Si O O O O O O O O O O O Si O Si O O O Si O O O Si O O O O O O O O Si Si O O O O O O O O Hf Hf O Hf Hf O O Hf O O Hf Hf O O O Hf O O O O O O O Hf O O Hf Hf Hf Hf O O Hf Hf O O O Hf Hf O O O O O O Hf O O Hf Hf O O O O Hf O O Hf O O O Hf O Hf O Sn O O O Li Li O O Sn", "tags": "010100010111011111010101011000001110111100011011101101011010000110011010122222112222222112211212121211111112222112212221112122121212211111221111111111111", "positions_angstrom": [[0.085, 1.847, 6.472], [0.283, 8.248, 9.655], [5.733, 1.923, 9.134], [2.132, 3.266, 12.221], [9.48, 2.924, 5.841], [9.494, 8.159, 6.412], [8.336, 3.964, 6.468], [0.948, 10.04, 11.964], [6.788, 7.422, 6.182], [2.945, 4.146, 11.182], [6.813, 1.867, 10.352], [3.92, 1.407, 15.756], [6.843, 3.628, 5.893], [2.412, 10.096, 12.64], [3.835, 10.034, 13.393], [1.817, 5.086, 10.38], [4.986, 9.522, 12.368], [0.262, 2.961, 14.289], [8.656, 5.58, 6.363], [9.113, 6.806, 13.655], [0.212, 9.227, 6.763], [8.711, 5.93, 12.405], [4.4, 2.756, 8.739], [6.552, 3.088, 11.406], [8.275, 7.118, 6.844], [8.032, 7.808, 10.008], [0.624, 0.981, 11.32], [4.267, 8.167, 5.4], [3.259, 9.254, 6.151], [3.869, 7.798, 8.519], [1.657, 8.867, 6.039], [5.261, 3.991, 6.154], [6.19, 9.884, 15.509], [8.076, 6.572, 11.068], [2.184, 5.517, 17.169], [4.216, 2.88, 5.529], [9.286, 6.736, 16.392], [8.749, 9.731, 13.642], [9.713, 7.455, 14.995], [3.658, 3.241, 10.062], [1.594, 2.156, 5.923], [10.28, 0.24, 6.276], [2.362, 7.375, 8.947], [4.569, 7.804, 9.98], [10.197, 9.644, 12.888], [8.092, 7.309, 8.464], [8.327, 1.763, 9.729], [3.884, 5.346, 11.727], [6.8, 2.919, 14.212], [3.715, 9.208, 7.721], [7.467, 3.283, 12.762], [6.754, 8.714, 10.347], [5.203, 6.975, 6.08], [8.208, 0.682, 13.952], [8.313, 3.641, 8.048], [7.587, 9.016, 12.74], [6.476, 9.561, 11.7], [0.012, 2.103, 8.073], [9.332, 8.74, 10.225], [4.516, 6.73, 7.519], [3.172, 1.799, 6.2], [5.078, 5.465, 5.454], [3.427, 1.845, 7.811], [10.499, 6.616, 9.575], [10.114, 3.811, 9.891], [3.462, 0.288, 5.643], [4.916, 3.97, 7.766], [7.627, 4.896, 13.003], [6.652, 0.584, 11.277], [9.313, 2.744, 8.942], [0.204, 5.232, 10.365], [0.502, 9.185, 8.381], [3.533, 0.122, 16.701], [4.434, 4.275, 20.787], [1.957, 2.52, 22.544], [4.766, 6.025, 22.598], [10.016, 2.517, 22.599], [1.957, 6.022, 22.545], [0.798, 8.495, 17.46], [0.564, 2.0, 15.924], [3.323, 9.522, 21.072], [7.206, 9.523, 22.543], [5.911, 7.771, 22.173], [0.659, 4.267, 22.174], [4.433, 0.773, 20.788], [1.906, 7.772, 20.586], [0.658, 7.768, 22.173], [3.351, 7.873, 16.778], [8.734, 9.433, 18.877], [0.662, 0.768, 22.174], [8.574, 9.52, 21.071], [3.448, 2.516, 18.824], [6.136, 6.625, 15.241], [9.686, 0.769, 20.786], [5.953, 6.383, 18.862], [7.156, 7.768, 20.586], [7.127, 0.834, 17.662], [1.957, 9.52, 22.544], [0.644, 0.928, 17.938], [7.208, 6.023, 22.546], [7.878, 4.089, 16.586], [3.078, 9.447, 19.039], [6.228, 4.672, 15.525], [5.6, 4.844, 17.638], [4.293, 4.473, 15.483], [2.175, 7.135, 18.301], [3.529, 4.189, 17.265], [3.322, 6.024, 21.072], [5.908, 0.771, 22.174], [4.765, 9.521, 22.598], [7.204, 2.52, 22.543], [7.13, 1.146, 15.601], [1.921, 8.961, 15.717], [10.016, 6.018, 22.596], [1.906, 4.271, 20.588], [9.137, 1.325, 16.294], [8.573, 2.518, 21.072], [8.573, 6.019, 21.071], [4.763, 2.524, 22.6], [8.981, 8.917, 15.042], [2.7, 2.442, 16.201], [1.241, 8.775, 10.899], [9.684, 4.267, 20.788], [8.75, 2.714, 18.962], [3.323, 2.523, 21.071], [7.156, 0.77, 20.587], [0.25, 6.23, 18.761], [5.908, 4.272, 22.175], [9.254, 4.424, 17.916], [7.153, 4.272, 20.588], [8.12, 6.129, 18.854], [1.906, 0.773, 20.587], [9.684, 7.77, 20.784], [9.555, 7.628, 18.172], [3.67, 8.837, 14.484], [5.309, 2.105, 16.253], [9.067, 0.879, 18.237], [5.996, 7.963, 17.791], [4.434, 7.773, 20.785], [10.016, 9.518, 22.598], [2.534, 0.74, 18.44], [3.856, 6.124, 19.029], [5.201, 8.221, 15.89], [0.803, 7.625, 14.809], [0.289, 2.595, 12.423], [0.266, 3.594, 17.133], [8.864, 2.695, 12.245], [4.074, 0.947, 14.182], [6.616, 9.698, 18.372], [6.092, 2.363, 18.12], [10.154, 5.284, 11.898], [1.227, 0.207, 15.241], [3.011, 7.049, 10.955]]}, "structure_after_r2SCAN": {"cell_angstrom": [10.5, 10.5, 28.0], "elements": "Si Si O O O O Si Si O Si Si Si O O Si O O O O O Si Si Si O Si Si O O Si Si O Si O O O O O Si Si O O O O O O O O O O O Si O Si O O O Si O O O Si O O O O O O O O Si Si O O O O O O O O Hf Hf O Hf Hf O O Hf O O Hf Hf O O O Hf O O O O O O O Hf O O Hf Hf Hf Hf O O Hf Hf O O O Hf Hf O O O O O O Hf O O Hf Hf O O O O Hf O O Hf O O O Hf O Hf O Sn O O O Li Li O O Sn", "tags": "010100010111011111010101011000001110111100011011101101011010000110011010122222112222222112211212121211111112222112212221112122121212211111221111111111111", "positions_angstrom": [[0.085, 1.847, 6.472], [0.426, 8.065, 9.542], [5.733, 1.923, 9.134], [1.989, 3.234, 12.087], [9.48, 2.924, 5.841], [9.494, 8.159, 6.412], [8.336, 3.964, 6.468], [1.284, 9.566, 12.164], [6.788, 7.422, 6.182], [2.874, 4.137, 11.17], [6.842, 1.771, 10.353], [4.366, 0.73, 15.984], [6.843, 3.628, 5.893], [2.762, 9.24, 12.743], [4.165, 9.453, 13.608], [1.875, 5.107, 10.245], [5.284, 9.172, 12.486], [0.798, 2.205, 14.487], [8.656, 5.58, 6.363], [9.224, 6.653, 13.705], [0.212, 9.227, 6.763], [8.866, 5.844, 12.396], [4.4, 2.756, 8.739], [6.769, 2.93, 11.487], [8.275, 7.118, 6.844], [8.162, 7.707, 10.034], [1.164, 0.547, 11.56], [4.267, 8.167, 5.4], [3.259, 9.254, 6.151], [3.869, 7.798, 8.519], [1.657, 8.867, 6.039], [5.261, 3.991, 6.154], [6.622, 9.428, 15.57], [8.134, 6.462, 11.081], [2.749, 4.73, 17.374], [4.216, 2.88, 5.529], [9.526, 6.428, 16.445], [9.038, 9.477, 13.743], [9.932, 7.163, 15.064], [3.746, 3.319, 10.095], [1.594, 2.156, 5.923], [10.28, 0.24, 6.276], [2.362, 7.375, 8.947], [4.536, 7.797, 10.008], [10.483, 9.263, 12.998], [8.092, 7.309, 8.464], [8.343, 1.697, 9.68], [3.661, 5.421, 11.869], [7.184, 2.684, 14.283], [3.715, 9.208, 7.721], [7.749, 3.072, 12.82], [6.894, 8.618, 10.366], [5.203, 6.975, 6.08], [8.658, 0.466, 14.109], [8.313, 3.641, 8.048], [7.893, 8.962, 12.702], [6.687, 9.439, 11.742], [0.012, 2.103, 8.073], [9.529, 8.549, 10.259], [4.516, 6.73, 7.519], [3.172, 1.799, 6.2], [5.078, 5.465, 5.454], [3.427, 1.845, 7.811], [10.531, 6.474, 9.313], [10.106, 3.787, 9.882], [3.462, 0.288, 5.643], [4.916, 3.97, 7.766], [7.924, 4.684, 12.958], [6.641, 0.456, 11.241], [9.313, 2.744, 8.942], [0.237, 5.189, 10.271], [0.502, 9.185, 8.381], [4.085, -0.61, 16.894], [5.057, 3.499, 21.001], [2.581, 1.744, 22.759], [5.39, 5.249, 22.812], [10.64, 1.742, 22.813], [2.581, 5.246, 22.759], [1.299, 7.769, 17.653], [1.079, 1.317, 16.196], [3.947, 8.746, 21.286], [7.83, 8.748, 22.757], [6.535, 6.995, 22.387], [1.283, 3.491, 22.388], [5.057, -0.003, 21.002], [2.53, 6.997, 20.8], [1.282, 6.992, 22.387], [3.798, 7.164, 16.937], [9.274, 8.68, 19.093], [1.286, -0.008, 22.388], [9.198, 8.745, 21.285], [4.166, 1.671, 19.031], [6.528, 6.194, 15.469], [10.31, -0.007, 21.001], [6.48, 5.864, 19.112], [7.78, 6.992, 20.8], [7.622, 0.087, 17.886], [2.581, 8.744, 22.759], [1.178, 0.202, 18.151], [7.831, 5.248, 22.76], [8.38, 3.407, 16.753], [3.678, 8.708, 19.242], [6.749, 4.233, 15.767], [6.168, 4.379, 17.817], [4.863, 3.805, 15.722], [2.678, 6.346, 18.48], [4.18, 3.514, 17.525], [3.946, 5.248, 21.286], [6.532, -0.005, 22.388], [5.389, 8.745, 22.812], [7.828, 1.744, 22.757], [7.61, 0.626, 15.888], [2.327, 8.243, 15.911], [10.64, 5.243, 22.81], [2.53, 3.495, 20.802], [9.654, 0.638, 16.532], [9.196, 1.742, 21.287], [9.197, 5.243, 21.285], [5.387, 1.749, 22.814], [9.269, 8.654, 15.128], [3.19, 1.757, 16.506], [1.382, 8.315, 10.971], [10.307, 3.491, 21.002], [9.323, 1.926, 19.189], [3.947, 1.748, 21.285], [7.78, -0.006, 20.801], [0.716, 5.467, 18.818], [6.532, 3.496, 22.389], [9.702, 3.644, 18.18], [7.777, 3.497, 20.803], [8.628, 5.429, 19.003], [2.53, -0.002, 20.801], [10.308, 6.994, 20.998], [10.02, 6.908, 18.301], [4.106, 8.23, 14.657], [5.765, 1.422, 16.47], [9.6, 0.123, 18.444], [6.48, 7.453, 18.053], [5.058, 6.997, 20.999], [10.64, 8.743, 22.812], [3.073, -0.028, 18.685], [4.385, 5.395, 19.228], [5.64, 7.774, 16.175], [1.036, 7.177, 14.867], [0.506, 2.08, 12.642], [0.72, 2.916, 17.322], [9.175, 2.51, 12.256], [4.317, 0.378, 14.368], [7.264, 9.02, 18.821], [6.137, 1.131, 18.481], [10.347, 5.436, 11.809], [1.755, -0.475, 15.446], [2.999, 6.987, 10.903]]}, "run_times": ["melt and quench of 2 cells with the learned potential PET-MAD, 64 runs (153 atoms): 2,410 to 6,810 s each on 4 vCPUs (AMD EPYC, Intel Xeon).", "r²SCAN relaxation, 128 runs (153 atoms): 100 to 807 s each on 16 vCPUs (AMD EPYC, Intel Xeon).", "HSE06 single point, 4 runs (153 atoms): 536 to 932 s each on 16 vCPUs (AMD EPYC, Intel Xeon)."]}